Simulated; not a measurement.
{"formula": "Sc3ZrIn", "space_group": "C2/m", "property": "relaxed structure and formation energy", "method": {"name": "r²SCAN", "program": "dft", "known_error": "On alloys and other crystals with few anions or none in our tests, it missed measured formation enthalpies by 0.05 eV per atom and volumes by 1.5% on average. Its competing phases and elements may have used any of our builds. Put on one zero, their energies agreed within 0.13 meV per atom in nine of ten, but about one magnetic run in fifty ended in another state."}, "notes": ["A learned potential took the relaxation's first steps, and DFT finished it. No distortion of lower symmetry was looked for, except any that an order of spins or orbitals brings, so the crystal may be unstable against one.", "The hull is built from a list of measured and predicted phases of these elements, in the same method. Most of those were relaxed by a learned potential and then loosely by DFT, which in a few left the potential's cell as it was.", "In our tests the cohesive energies of 22 transition metals missed by 0.4 eV per atom on average, and a compound carries its elements' errors in proportion.", "The states at the Fermi level are averaged over about 0.1 eV.", "A label such as Sc1 counts that element's sites, in the structure's order.", "The formation energy is relative to hcp Sc (ferromagnetic in r²SCAN, unlike the real metal; the moments lower that metal by about 40 meV per Sc atom), ω-Zr (lower in r²SCAN than its usual form) and tetragonal In.", "Our list of phases has no other structure of this formula, so none was compared.", "r²SCAN can give a metal moments that are too large, or that the real one lacks, and can choose the wrong order."], "caution": "Some of these results are doubtful; see the notes after them.", "values": {"formation_energy_eV_per_atom": -0.232, "energy_above_hull_meV_per_atom": 75, "cohesive_energy_eV_per_atom": 4.27, "band_gap_eV": 0.0, "states_at_fermi_level_per_eV_per_atom": 0.79, "unenhanced_sommerfeld_coefficient_mJ_per_K2_per_mol_of_atoms": 1.86, "density_g_per_cm3": 4.8, "volume_Å3_per_atom": 23.57, "magnetic_order": "ferromagnetic", "kind_of_order_is_decided_in_this_method": false, "net_moment_μB_per_formula_unit": 0.97, "dimensions_of_bonding": 3, "is_polar": false, "nearest_neighbours_Å": {"Zr–Zr": 2.97, "Sc–In": 3.05}, "neighbours": {"Sc1": "4 In (2 at 3.13 and 2 at 3.21 Å), 4 Zr at 3.16 Å and 4 Sc (1 at 3.21, 1 at 3.36 and 2 at 3.37 Å)", "Sc2": "3 In (2 at 3.05 and 1 at 3.33 Å), 2 Zr at 3.18 Å and 7 Sc (2 at 3.27, 4 at 3.37 and 1 at 3.40 Å)", "Sc3": "2 In at 3.09 Å, 2 Zr at 3.16 Å and 8 Sc at 3.20 to 3.40 Å [anticuboctahedron]", "Zr": "3 Zr (1 at 2.97 and 2 at 3.37 Å), 8 Sc (6 at 3.16 and 2 at 3.18 Å) and 1 In at 3.61 Å", "In": "9 Sc at 3.05 to 3.33 Å, 2 In at 3.37 Å and 1 Zr at 3.61 Å"}, "lowest_mixture_of_other_formulas": [{"formula": "Sc3In", "space_group": "P6_3/mmc", "share_of_atoms": 0.7, "formation_energy_eV_per_atom": -0.382, "structure_is_from": "the Materials Project"}, {"formula": "ScZr8", "space_group": "P6/mmm", "share_of_atoms": 0.225, "formation_energy_eV_per_atom": -0.02, "structure_is_by_analogy": true}, {"formula": "Sc2In", "space_group": "P6_3/mmc", "share_of_atoms": 0.075, "formation_energy_eV_per_atom": -0.477, "structure_is_from": "the Materials Project"}], "energy_above_that_mixture_meV_per_atom": 75}, "structure": {"cell": {"a": 18.767, "b": 3.374, "c": 7.64, "beta": 103.03}, "sites": [["Sc", "4i", -0.0052, 0, 0.2876], ["Sc", "4i", 0.2018, 0, 0.3213], ["Sc", "4i", 0.1872, 0, 0.8699], ["Zr", "4i", 0.4189, 0, 0.9475], ["In", "4i", 0.383, 0, 0.463]], "relaxed_in": "r²SCAN", "before_relaxation": {"source": "a calculated one from the Alexandria database", "space_group": "C2/m", "cell": {"a": 17.279, "b": 3.312, "c": 8.462, "beta": 104.13}, "sites": [["Sc", "4i", 0.0005, 0, 0.2608], ["Sc", "4i", 0.1908, 0, 0.3497], ["Sc", "4i", 0.2024, 0, 0.8495], ["Zr", "4i", 0.4036, 0, 0.9544], ["In", "4i", 0.3934, 0, 0.4412]]}}, "notes_on_the_results": {"notes": ["The magnetic order is undecided, since the lowest states are too close to rank with confidence."]}, "run_times": {"relaxation_and_ground_state": ["The learned potential PET-MAD, first guess at the structure, which DFT may not use (10 atoms): 14 s on 4 vCPUs (AMD EPYC).", "r²SCAN single point, 2 runs (10 atoms): 16 s (150 k-points, light settings) and 24 s (60 k-points, spin-polarised) on 4 vCPUs (AMD EPYC).", "r²SCAN single point, 29 runs (spin-polarised): from 8 s (10 atoms, 150 k-points, light settings) to 2.8 min (20 atoms, 96 k-points, light settings) on 16 vCPUs, summing to 19 min.", "r²SCAN relaxation, 2 runs (10 atoms, 192 k-points, spin-polarised): 21 s (2 steps) and 57 s (9 steps) on 16 vCPUs (AMD EPYC).", "r²SCAN single point, 4 runs (spin-polarised, light settings): from 2.1 min to 4.4 min (both of those: 20 atoms, 96 k-points) on 16 vCPUs (AMD EPYC), summing to 12 min.", "r²SCAN single point with band energies (10 atoms, 400 k-points, bands at 315 k-points, spin-polarised): 40 s on 16 vCPUs (AMD EPYC).", "Together these used 8.9 vCPU-hours."]}}